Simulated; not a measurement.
{"formula": "In4SnSe7", "space_group": "Pc", "property": "Mössbauer parameters", "of": {"nucleus": "119Sn"}, "method": {"name": "r²SCAN+rVV10", "program": "dft", "known_error": "In our tests its isomer shifts missed 27 measured ones by 0.12 mm/s on average, and its splittings were typically a quarter off, and too large for tin(II)."}, "notes": ["The parameters are for atoms at rest. Velocities are for the γ ray of 23.87 keV. The splitting has the sign of eQVzz, for the excited level's tabulated quadrupole moment Q of −132 mb (Stone, IAEA, INDC(NDS)-0833, 2021).", "The isomer shift is against CaSnO₃ or SnO₂, from the density at the nucleus by a straight line that is fitted to the measured shifts of 27 sites. How well it ranks similar crystals hasn't been tested.", "Spin–orbit coupling is left out, which can move the gradients at and beside In and Sn. In our tests it moved some heavy elements' by next to nothing, and Bi's in Bi₂Se₃ by over half.", "The remaining notes are on the crystal's structure and ground state.", "The gap in r²SCAN+rVV10 is typically 20 to 30% too narrow, by our tests."], "values": {"sites": {"Sn": {"isomer_shift_mm_per_s": 3.43, "quadrupole_splitting_mm_per_s": 1.1, "Vzz_1e21_V_per_m2": -12.7, "asymmetry": 0.5, "Vzz_axis": "along b"}}}, "structure": {"cell": {"a": 8.013, "b": 7.093, "c": 13.794, "beta": 108.32}, "sites": [["In", "2a", 0, 0.0679, 0], ["In", "2a", 0.2579, 0.4186, 0.5131], ["In", "2a", 0.3891, 0.2565, 0.2511], ["In", "2a", 0.5117, 0.0804, 0.0055], ["Sn", "2a", 0.8663, 0.3442, 0.2062], ["Se", "2a", 0.1003, 0.0585, 0.2008], ["Se", "2a", 0.2118, 0.2504, 0.9211], ["Se", "2a", 0.383, 0.3975, 0.7055], ["Se", "2a", 0.5107, 0.2695, 0.4518], ["Se", "2a", 0.63, 0.0584, 0.205], ["Se", "2a", 0.738, 0.2944, 0.9653], ["Se", "2a", 0.9533, 0.2703, 0.4289]], "relaxed_in": "r²SCAN+rVV10", "starting_structure": "a guess, made by putting other elements into another crystal's structure, and relaxing or resizing it with learned potentials"}, "ground_state": {"method": "r²SCAN+rVV10", "program": "dft", "energy_above_hull_meV_per_atom": 22, "magnetic_order": "none"}, "notes_on_the_results": {"notes": ["By Löwdin's projections, Sn's valence shell holds 1.86 s and 1.69 p electrons, of which the p orbital along the axis of Vzz holds 0.67 electrons, and the two across it 0.51 each on average. These counts move charge from anions to cations, so they compare only between sites with like neighbours, and to about 0.03 electron. In our tests an imbalance of under 0.2 electron followed the gradient poorly. In a few test crystals an s electron was worth about +3.6 mm/s of shift, and a p electron −0.4."]}, "run_times": {"this_property": ["r²SCAN+rVV10 single point with electric field gradients (24 atoms, 60 k-points): 43 s on 16 vCPUs (AMD EPYC).", "r²SCAN+rVV10 single point (24 atoms, 60 k-points): 60 s on 16 vCPUs (AMD EPYC).", "Together these used 27 vCPU-minutes."]}}